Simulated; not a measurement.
{"material": "amorphous SiO₂/largely crystalline HfO₂ with an oxide layer of 50% Al and 50% Eu", "family": "dipole layers between amorphous silica and largely crystalline hafnia", "design": {"dopant": "Eu", "codopant": "Al", "share": 50}, "added_cations_1e14_per_cm2": {"Al": 3.63, "Eu": 3.63}, "method": "Learned potentials made this structure. NEP89 quenched the two films, and PET-MAD relaxed them, and then, with every mass set to 25 u, melted the middle of the stack at 5000 K, held it at 3200 K for 4.5 ps, cooled it to 1400 K in 9 ps and then to 100 K, and relaxed it. r²SCAN in VASP at 420 eV (PAW, Γ point, dipole correction) then relaxed it for up to 12 steps, towards 0.12 eV/Å. Atoms tagged 0 stayed where the potentials put them, and those tagged 2 moved as one body. A threshold shift is the vacuum step of a blank, which is the same stack with a layer of HfO₂, less this stack's. The learned potential is poor for open 4f shells, so it melted Y in place of Eu, and only the DFT relaxation tells the two apart. There Eu is trivalent, with its 4f electrons held in the core, so their levels are left out of the gap. Our DFT code has no PAW file of Eu, Gd or Yb with 4f in the core, so VASP calculated these cells. The undoped ones are our DFT code's.", "check_against_measurements": "This method missed its check: for six elements, differences between mean shifts were 0.32 V off, where 0.25 was allowed and predicting no change gives 0.44. That supports a large change's direction, and not its size. The other quantities are unchecked. Measured with Al alone, in other stacks: +40 mV for each 10¹⁴/cm² (Suarez-Segovia et al., IEEE Electron Device Letters), and +0.12 V for 0.56 nm of its oxide (Zheng et al., IEEE Transactions on Electron Devices, 2022). No measured shift was compared for Eu.", "limits": "There is no silicon channel, gate metal or fixed charge, and the layer was put at the interface by hand. The potentials have no explicit long-range electrostatics. PET-MAD's energies favour large dipoles more than r²SCAN's do, so it probably exaggerates differences between layers. The slab's free faces can set its gap. The melt's height is fixed by an assumed volume for each oxide, which the added thickness mostly repeats.", "note": "This is one small glass. Its step scatters from glass to glass by 0.6 to 1.2 V, depending on the layer, so only the mean of many is a prediction. A state's shares are of its weight inside VASP's PAW spheres, and another division would give other shares.", "zero_of_the_shifts": "The blank only adds HfO₂ to HfO₂, which should shift nothing, yet its vacuum step lies 0.26 ± 0.05 V from that of the stack with no layer, for an unknown cause. So the zero of these shifts is unsure by about that much, and those from the blank were mostly more negative than the measured ones. This layer's mean shift is negative from the blank and positive from the stack with no layer, so the calculation doesn't show which way it moves a threshold.", "threshold_shift_of_all_cells_V": {"mean": -0.202, "standard_error": 0.072, "cells": 128, "mean_from_the_stack_with_no_layer": 0.062}, "r2SCAN": {"vacuum_step_hafnia_less_silica_eV": -1.025, "slab_gap_eV": 4.387, "highest_filled_state_shares": {"O": 0.92, "Si": 0.0, "Hf": 0.01, "Eu": 0.07, "Al": 0.01}, "lowest_empty_state_shares": {"O": 0.14, "Si": 0.0, "Hf": 0.86, "Eu": 0.0, "Al": 0.0}, "threshold_shift_V": -0.468, "largest_force_left_eV_per_angstrom": 0.382, "dopants": {"Al": {"effective_coordination_number": 3.88, "oxygen_bond_angstrom": 1.757, "share_of_its_oxygens_on_Si": 0.38, "share_of_its_oxygens_on_Hf": 0.38}, "Eu": {"effective_coordination_number": 5.02, "oxygen_bond_angstrom": 2.291, "share_of_its_oxygens_on_Si": 0.22, "share_of_its_oxygens_on_Hf": 0.56}}, "Si_O_Si_bridges": 44, "oxygens_on_one_Si": 8, "O_O_bonds": 0}, "HSE06_on_that_structure": {"slab_gap_eV": 5.469}, "structure_from_the_learned_potentials": {"cell_angstrom": [10.5, 10.5, 29.0], "elements": "O Si Si O O Si Si O O Si O O Si O O O O O Si O O O O O O O O O Si O O Si O O O Si Si O O O Si O O O Si O O Si O O Si Si Si O Si O O O O Si O O Si Si Si O Si Si O O O O Hf Hf O Hf Hf O O O Hf Hf O O O O O O O O O O Hf O O O Hf Hf Hf O O O O O O Hf O Hf O O O O O O O O O Hf Hf Hf O O O Hf O O O Hf O O Hf Hf Hf O O Hf O O Hf O O Hf O Hf O Eu O Al O O O O O O O Al Eu O Eu Al O O Eu Al", "tags": "10001011111010010011000010101010111011110000100001011100011010100010011012111211221212221212222112122111222112121122222121111112121121222211112211111111111111111111", "positions_angstrom": [[10.222, 0.219, 9.89], [2.773, 7.508, 6.213], [5.548, 6.995, 7.018], [3.584, 1.217, 7.958], [2.228, 2.151, 10.082], [3.217, 6.475, 8.724], [10.198, 5.199, 10.826], [2.597, 2.99, 12.615], [3.276, 10.27, 10.196], [3.258, 8.682, 13.85], [8.258, 2.501, 9.363], [2.497, 7.604, 7.813], [1.567, 2.909, 11.35], [8.548, 8.969, 6.056], [0.393, 4.509, 6.792], [1.265, 10.262, 12.003], [6.854, 7.806, 7.53], [10.115, 5.268, 9.155], [3.476, 1.257, 9.564], [6.834, 9.625, 15.271], [9.142, 8.653, 8.626], [6.147, 5.694, 6.256], [2.276, 0.732, 5.826], [8.913, 0.657, 7.593], [1.1, 4.389, 10.975], [10.33, 0.14, 5.448], [0.22, 2.072, 11.748], [8.212, 4.478, 7.499], [10.448, 0.506, 11.474], [4.796, 1.503, 5.676], [9.013, 4.173, 11.24], [2.027, 4.667, 6.746], [3.122, 6.843, 10.286], [9.068, 10.468, 12.142], [4.84, 2.071, 9.97], [0.05, 9.358, 9.046], [5.217, 3.632, 9.675], [4.498, 9.713, 14.306], [6.451, 10.339, 12.504], [3.093, 8.582, 12.222], [6.69, 4.342, 6.956], [7.545, 0.778, 5.332], [4.416, 7.71, 6.061], [2.776, 3.269, 6.336], [7.599, 0.417, 11.598], [5.593, 3.934, 8.099], [2.401, 5.958, 5.778], [9.656, 5.201, 7.608], [9.346, 6.672, 6.997], [7.673, 2.079, 11.986], [8.824, 0.057, 6.061], [3.098, 4.287, 13.504], [2.23, 9.338, 11.067], [1.137, 8.612, 10.046], [1.202, 10.078, 6.153], [2.55, 5.073, 8.234], [4.798, 6.534, 8.378], [9.999, 6.298, 11.983], [4.04, 4.51, 10.333], [6.364, 1.635, 6.089], [6.506, 3.984, 10.588], [6.475, 1.238, 7.671], [7.888, 3.204, 10.768], [3.366, 1.736, 6.443], [7.773, 1.135, 8.655], [0.888, 9.844, 7.744], [3.886, 5.836, 11.31], [8.456, 7.984, 7.321], [6.737, 3.186, 5.844], [2.876, 5.567, 12.554], [7.395, 0.233, 9.988], [1.851, 8.677, 5.56], [4.546, 3.305, 19.474], [4.574, 2.118, 23.242], [6.318, 1.863, 14.618], [8.136, 3.078, 19.552], [1.336, 8.398, 19.501], [2.823, 0.97, 23.666], [8.022, 4.332, 17.93], [9.987, 5.264, 15.85], [2.821, 10.036, 22.139], [6.326, 10.034, 22.137], [4.547, 9.818, 17.972], [4.574, 3.371, 21.66], [6.292, 2.044, 19.799], [6.326, 8.662, 23.607], [9.824, 8.661, 23.618], [8.085, 8.623, 21.655], [3.924, 7.315, 14.465], [2.821, 6.223, 23.667], [5.873, 6.935, 16.834], [4.574, 0.647, 21.851], [9.821, 4.781, 22.143], [8.073, 5.899, 21.847], [6.325, 0.97, 23.665], [2.959, 7.315, 19.29], [7.862, 8.382, 19.553], [4.573, 7.369, 23.239], [5.667, 7.868, 15.182], [1.065, 8.623, 21.655], [8.076, 3.373, 21.658], [0.423, 7.236, 18.076], [6.784, 6.737, 14.06], [6.327, 9.822, 20.021], [1.073, 0.65, 21.85], [2.82, 4.782, 22.145], [4.572, 5.896, 21.852], [1.135, 3.194, 19.506], [8.107, 1.503, 18.08], [6.325, 3.411, 23.613], [4.856, 1.823, 17.705], [8.076, 0.65, 21.847], [9.877, 1.981, 19.835], [0.922, 4.24, 17.823], [1.072, 3.372, 21.663], [2.819, 8.662, 23.607], [6.323, 6.221, 23.666], [8.076, 2.117, 23.241], [6.323, 4.783, 22.142], [6.481, 5.695, 18.289], [4.574, 8.622, 21.655], [2.811, 1.739, 16.103], [1.911, 8.994, 14.627], [6.292, 0.587, 18.403], [7.472, 4.375, 13.588], [9.78, 9.497, 19.798], [9.844, 4.566, 19.916], [8.075, 7.369, 23.238], [6.082, 7.29, 19.575], [9.819, 3.409, 23.617], [9.883, 0.506, 18.324], [2.892, 0.746, 17.799], [1.07, 7.37, 23.24], [2.842, 4.392, 20.05], [9.82, 6.217, 23.668], [9.824, 10.031, 22.141], [9.823, 0.966, 23.668], [1.071, 5.898, 21.852], [4.448, 8.53, 19.552], [6.316, 4.564, 20.023], [4.722, 4.251, 13.87], [9.861, 5.512, 17.85], [2.823, 3.412, 23.618], [1.072, 2.116, 23.245], [1.413, 9.702, 17.918], [8.993, 6.079, 14.03], [5.336, 6.158, 11.877], [6.028, 5.328, 13.239], [7.665, 9.435, 17.836], [2.825, 9.792, 20.069], [9.096, 7.888, 15.423], [0.867, 1.724, 17.81], [9.747, 10.234, 16.434], [2.445, 4.161, 14.961], [2.895, 2.0, 19.36], [8.31, 9.286, 16.138], [4.473, 3.116, 15.911], [9.378, 2.586, 14.707], [0.663, 3.111, 15.838], [7.824, 2.699, 13.979], [4.929, 4.398, 17.76], [8.336, 6.769, 18.559], [0.616, 8.485, 16.164], [5.966, 0.2, 14.128]]}, "structure_after_r2SCAN": {"cell_angstrom": [10.5, 10.5, 29.0], "elements": "O Si Si O O Si Si O O Si O O Si O O O O O Si O O O O O O O O O Si O O Si O O O Si Si O O O Si O O O Si O O Si O O Si Si Si O Si O O O O Si O O Si Si Si O Si Si O O O O Hf Hf O Hf Hf O O O Hf Hf O O O O O O O O O O Hf O O O Hf Hf Hf O O O O O O Hf O Hf O O O O O O O O O Hf Hf Hf O O O Hf O O O Hf O O Hf Hf Hf O O Hf O O Hf O O Hf O Hf O Eu O Al O O O O O O O Al Eu O Eu Al O O Eu Al", "tags": "10001011111010010011000010101010111011110000100001011100011010100010011012111211221212221212222112122111222112121122222121111112121121222211112211111111111111111111", "positions_angstrom": [[10.196, 0.21, 9.877], [2.773, 7.508, 6.213], [5.548, 6.995, 7.018], [3.584, 1.217, 7.958], [2.141, 2.102, 9.962], [3.217, 6.475, 8.724], [10.19, 5.195, 10.788], [2.596, 2.885, 12.444], [3.284, 10.262, 10.199], [3.054, 8.695, 13.814], [8.28, 2.491, 9.381], [2.497, 7.604, 7.813], [1.507, 2.853, 11.238], [8.548, 8.969, 6.056], [0.393, 4.509, 6.792], [1.267, 10.298, 11.95], [6.854, 7.806, 7.53], [10.115, 5.268, 9.155], [3.459, 1.248, 9.554], [6.609, 9.579, 15.258], [9.142, 8.653, 8.626], [6.147, 5.694, 6.256], [2.276, 0.732, 5.826], [8.913, 0.657, 7.593], [1.056, 4.345, 10.931], [10.33, 0.14, 5.448], [0.157, 2.059, 11.709], [8.212, 4.478, 7.499], [10.409, 0.486, 11.458], [4.796, 1.503, 5.676], [8.974, 4.206, 11.306], [2.027, 4.667, 6.746], [3.085, 6.826, 10.284], [9.033, 10.448, 12.126], [4.794, 2.093, 9.989], [0.05, 9.358, 9.046], [5.202, 3.651, 9.676], [4.319, 9.668, 14.224], [6.422, 10.197, 12.399], [3.012, 8.517, 12.192], [6.69, 4.342, 6.956], [7.545, 0.778, 5.332], [4.416, 7.71, 6.061], [2.776, 3.269, 6.336], [7.563, 0.364, 11.553], [5.593, 3.934, 8.099], [2.401, 5.958, 5.778], [9.656, 5.201, 7.608], [9.346, 6.672, 6.997], [7.576, 2.04, 11.925], [8.824, 0.057, 6.061], [2.915, 4.173, 13.429], [2.216, 9.328, 11.04], [1.129, 8.605, 10.029], [1.202, 10.078, 6.153], [2.55, 5.073, 8.234], [4.798, 6.534, 8.378], [10.015, 6.397, 11.815], [4.038, 4.536, 10.35], [6.364, 1.635, 6.089], [6.511, 4.013, 10.544], [6.475, 1.238, 7.671], [7.87, 3.218, 10.766], [3.366, 1.736, 6.443], [7.773, 1.135, 8.655], [0.888, 9.844, 7.744], [3.804, 5.832, 11.355], [8.456, 7.984, 7.321], [6.737, 3.186, 5.844], [2.724, 5.513, 12.542], [7.388, 0.202, 9.947], [1.851, 8.677, 5.56], [4.47, 2.655, 19.028], [4.534, 1.496, 22.731], [6.107, 1.708, 14.383], [8.066, 2.528, 19.051], [1.336, 7.824, 19.08], [2.783, 0.347, 23.155], [7.934, 3.828, 17.462], [10.007, 5.464, 15.471], [2.781, 9.413, 21.628], [6.286, 9.412, 21.626], [4.533, 9.137, 17.296], [4.534, 2.749, 21.149], [6.251, 1.454, 19.303], [6.286, 8.039, 23.096], [9.784, 8.038, 23.107], [8.045, 8.001, 21.144], [3.551, 7.354, 14.643], [2.782, 5.6, 23.156], [5.229, 6.662, 17.122], [4.534, 0.024, 21.34], [9.781, 4.158, 21.632], [8.033, 5.277, 21.336], [6.285, 0.347, 23.154], [2.89, 6.683, 18.928], [7.842, 7.818, 19.082], [4.533, 6.746, 22.728], [5.204, 7.878, 15.574], [1.026, 8.0, 21.144], [8.036, 2.751, 21.147], [0.255, 6.687, 17.848], [6.364, 6.625, 14.528], [6.276, 9.216, 19.46], [1.033, 0.028, 21.339], [2.78, 4.16, 21.634], [4.532, 5.274, 21.341], [1.056, 2.65, 19.017], [8.053, 0.979, 17.618], [6.285, 2.788, 23.102], [4.716, 1.196, 17.338], [8.036, 0.027, 21.336], [9.801, 1.444, 19.365], [0.669, 3.605, 17.281], [1.033, 2.749, 21.152], [2.78, 8.04, 23.096], [6.284, 5.599, 23.155], [8.036, 1.494, 22.73], [6.284, 4.16, 21.631], [6.369, 5.173, 17.967], [4.535, 7.999, 21.144], [2.673, 1.173, 15.739], [1.66, 9.083, 14.446], [6.272, 0.029, 17.892], [7.163, 4.319, 13.522], [9.721, 8.96, 19.408], [9.777, 4.023, 19.453], [8.035, 6.746, 22.727], [6.173, 6.649, 19.429], [9.779, 2.786, 23.106], [9.826, -0.063, 17.944], [2.777, 0.132, 17.415], [1.03, 6.747, 22.729], [2.774, 3.8, 19.539], [9.78, 5.595, 23.157], [9.784, 9.408, 21.63], [9.784, 0.343, 23.157], [1.031, 5.275, 21.341], [4.476, 7.786, 18.97], [6.306, 3.949, 19.558], [4.506, 4.182, 13.843], [9.735, 5.019, 17.399], [2.784, 2.789, 23.107], [1.033, 1.493, 22.734], [1.278, 9.113, 17.494], [8.799, 5.938, 13.698], [5.198, 6.202, 12.029], [5.752, 5.371, 13.458], [7.755, 8.93, 17.399], [2.896, 9.193, 19.498], [8.92, 7.844, 14.747], [0.864, 1.121, 17.479], [9.73, 9.975, 15.977], [2.188, 3.824, 14.808], [2.808, 1.414, 18.959], [8.248, 9.13, 15.651], [4.296, 2.65, 15.589], [9.117, 2.458, 14.465], [0.592, 2.295, 15.433], [7.557, 2.629, 13.8], [4.876, 3.844, 17.392], [8.128, 6.288, 17.88], [0.452, 7.838, 15.708], [5.828, 0.011, 13.982]]}, "run_times": ["melt and quench of 2 cells with the learned potential PET-MAD, 64 runs (164 atoms): 2,429 to 6,359 s each on 4 vCPUs (AMD EPYC, Intel Xeon).", "r²SCAN relaxation in VASP, 128 runs (164 atoms): 1,006 to 4,947 s each on 16 vCPUs (AMD EPYC, Intel Xeon).", "HSE06 single point in VASP, 4 runs (164 atoms): 1,212 to 1,855 s each on 16 vCPUs (AMD EPYC)."]}